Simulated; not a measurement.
{"formula": "Y5RuAu2", "space_group": "Pbam", "property": "plasma frequency and Fermi velocity", "method": {"name": "r²SCAN", "program": "The DFT code and BoltzTraP2 26.3.1", "known_error": "In our tests on 28 metals, its plasma frequencies missed the measured ones by 13% in the median and were mostly too high, most of all in the magnets Fe and FeSn, at 1.7 and 2.6 times the measured."}, "notes": ["BoltzTraP2 interpolated the bands from 625 irreducible k-points. The sums over the Fermi surface are at 300 K, without spin–orbit coupling. The plasma frequency is Drude's, unscreened. All electrons are taken to have one mean free path λ, which isn't calculated. Correlations that make electrons heavier are left out."], "structure": {"cell": {"a": 7.374, "b": 11.691, "c": 4.664}, "sites": [["Y", "2a", 0, 0, 0], ["Y", "4g", 0.1533, 0.2971, 0], ["Y", "4h", 0.1798, 0.5853, 0.5], ["Ru", "2c", 0, 0.5, 0], ["Au", "4h", 0.0656, 0.8373, 0.5]], "relaxed_in": "r²SCAN", "starting_structure": "a calculated one from the Alexandria database"}, "values": {"plasma_frequency_eV": 2.08, "rms_fermi_velocity_1e5_m_per_s": 2.43, "resistivity_times_mean_free_path_1e-16_ohm_m2": 30.2, "lowest_plasma_frequency_eV": 1.69, "highest_plasma_frequency_eV": 2.58, "resistivity_times_mean_free_path_along_best_axis_1e-16_ohm_m2": 21.9, "resistivity_times_mean_free_path_along_worst_axis_1e-16_ohm_m2": 40.4}, "ground_state": {"method": "r²SCAN", "program": "dft", "energy_above_hull_meV_per_atom": 10, "magnetic_order": "none"}, "notes_on_the_results": {"notes": ["The plasma frequency is 2.58 eV along c, 1.86 along a and 1.69 along b, with a root mean square of 2.08. On their own k-mesh, these sums have 0.70 states per eV and atom at the Fermi level.", "The resistivity times λ is 21.9 × 10⁻¹⁶ Ω m² along c, 34.4 along a and 40.4 along b, with a harmonic mean of 30.2."]}, "run_times": {"this_property": ["r²SCAN single point with band energies, 7 runs (16 atoms, 126 k-points): from 16 s (bands at 46 k-points) to 47 s (bands at 625 k-points) on 16 vCPUs (AMD EPYC), summing to 3.8 min.", "BoltzTraP2, band interpolation and Boltzmann transport, 4 runs (16 atoms): from 3 s (10 bands, 102 irreducible k-points) to 7 s (10 bands, 256 irreducible k-points) on 4 vCPUs (Intel Xeon), summing to 20 s.", "Together these used 62 vCPU-minutes."]}}